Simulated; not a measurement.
{"formula": "DyMoB4", "space_group": "Pbam", "property": "orbital make-up of the electronic states", "method": {"name": "r²SCAN, with Löwdin's projections of the states", "program": "our DFT code", "known_error": "In our tests on 61 crystals, our DFT code and VASP agreed within 0.05 eV on a centre and 1 point on a share nine times in ten, but another choice of orbitals often changes a share by 10 to 60% of itself, and typically moves a centre by 0.1 eV, or by 0.3 for an early metal's d and 0.7 for a metal's p."}, "notes": ["Our DFT code projects the states on free atoms' orbitals, made orthogonal by Löwdin's method, and our own script averages over energy, so counts and shares are approximate.", "A shell's centre is the mean energy of the middle 80% of its filled states, over all its element's atoms, and its marks are the means around their 10% and 90% points. Its count includes its share of the bonds, so a formally empty shell has one too.", "Energies are from the valence-band top, and states are counted down to −17 eV. A shell may have gaps between its marks, so its centre is a mean and needn't be a level. Weight in a distant band can pull a mark far out, and the centre too.", "The shares of the highest filled and the lowest empty state are means over any states that are degenerate with them. Those within 0.3 eV can differ, since a flatter band nearby can outweigh that state.", "The rest of the states lies in shells that aren't named, such as most elements' outer s, or in no orbital, as between the atoms. Most metals' empty p shells aren't projected on, so their neighbours' counts and shares take in part of that weight.", "The d shell of Dy is wide enough to take in part of the neighbours' states, so its weight in the filled states can be too high.", "The remaining notes are on the crystal's structure and ground state.", "Dy is calculated as trivalent, with its 4f electrons held in the core, so their moment and levels are left out. Its PAW file is pslibrary's, regenerated with an added f projector that was set by agreement with VASP.", "In an intermetallic compound, boride, carbide or silicide of a transition metal, the gap in r²SCAN can be too wide as well as too narrow."], "values": {"filled_shells": {"Dy 5d": {"electrons_per_atom": 2.0, "centre_eV": -3.64, "lower_mark_eV": -9.3, "upper_mark_eV": -0.9}, "Mo 4d": {"electrons_per_atom": 5.0, "centre_eV": -3.08, "lower_mark_eV": -7.7, "upper_mark_eV": -0.6}, "B 2p": {"electrons_per_atom": 2.5, "centre_eV": -4.2, "lower_mark_eV": -8.9, "upper_mark_eV": -1.5}}, "shares_within_0.3_eV_of_the_valence_band_top_percent": {"Mo 4d": 55, "B 2p": 29, "Dy 5d": 8, "the rest": 7}, "shares_within_0.3_eV_of_the_conduction_band_bottom_percent": {"Mo 4d": 44, "Dy 5d": 26, "B 2p": 25, "the rest": 5}, "shares_of_the_highest_filled_state_percent": {"Mo 4d": 57, "B 2p": 30, "Dy 5d": 3, "the rest": 11}, "shares_of_the_lowest_empty_state_percent": {"Dy 5d": 37, "Mo 4d": 36, "B 2p": 23, "the rest": 4}}, "structure": {"cell": {"a": 6.015, "b": 11.622, "c": 3.62}, "sites": [["Dy", "4g", 0.1272, 0.1495, 0], ["Mo", "4g", 0.1287, 0.4169, 0], ["B", "4h", 0.0241, 0.6934, 0.5], ["B", "4h", 0.1139, 0.5474, 0.5], ["B", "4h", 0.1337, 0.9681, 0.5], ["B", "4h", 0.2139, 0.814, 0.5]], "relaxed_in": "r²SCAN", "starting_structure": "a calculated one from the Materials Project"}, "ground_state": {"method": "r²SCAN", "program": "our DFT code", "energy_above_hull_meV_per_atom": 0, "magnetic_order_without_4f_moments": "none"}, "run_times": {"this_property": ["Our DFT code, r²SCAN single point with density of states (24 atoms, 120 k-points, 675-point k-mesh for the density of states): 30 s on 16 vCPUs (AMD EPYC)."]}}